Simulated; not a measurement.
{"formula": "Na6GaF12", "space_group": "R-3", "property": "refractive index and optical absorption", "method": {"name": "r²SCAN by independent particles, moved to HSE06's gap, without excitons, local fields, phonons or spin–orbit coupling", "program": "dft", "known_error": "We have no test on magnets, and in our tests on 54 other crystals with direct gaps over 1.2 eV, it missed the refractive index measured below the gap by 3% on average."}, "notes": ["The onsets share the error of HSE06's gap. We have no test on such magnets, and in our tests on 44 magnetic insulators of 3d metals HSE06 missed the measured gap by 0.7 eV on average.", "Coordinates of k are in the reciprocal axes of the conventional cell.", "The remaining notes are on the crystal's structure and ground state.", "Where the moments lie on non-metals, the gap in r²SCAN can be far narrower than a hybrid functional's.", "r²SCAN can choose the wrong magnetic order, or give one to a crystal that really has none."], "caution": "Some of these results are doubtful; see the notes after them.", "structure": {"cell": {"a": 9.693, "c": 9.13}, "sites": [["Na", "18f", 0.0564, 0.474, 0.3256], ["Ga", "3a", 0, 0, 0], ["F", "18f", 0.0419, 0.1819, 0.8883], ["F", "18f", 0.08, 0.2497, 0.3936]], "relaxed_in": "r²SCAN", "starting_structure": "a calculated one from the Alexandria database"}, "values": {"refractive_index_at_long_wavelengths": 1.44, "electronic_permittivity": 2.07, "refractive_index_at_589_nm": 1.47, "birefringence_at_long_wavelengths": 0.006, "birefringence_at_589_nm": 0.004, "abbe_number": 16, "onset_of_direct_absorption_at_1_per_μm_eV": 3.68, "onset_above_band_gap_eV": 0.54, "onset_of_direct_absorption_at_10_per_μm_eV": 4.17, "direct_absorption_at_589_nm_per_μm": 0, "efficiency_of_an_ideal_solar_cell_0.5_μm_thick_by_direct_absorption_percent": 1.0}, "ground_state": {"method": "r²SCAN", "program": "dft", "energy_above_hull_meV_per_atom": 31, "magnetic_order": "ferromagnetic"}, "notes_on_the_results": {"notes": ["Every transition is moved up by 1.84 eV, which makes the least direct gap 3.15 eV, as in HSE06. That is also its band gap.", "The transition across r²SCAN's least direct gap, at the zone-boundary point k = (0, 1, 0.5), is forbidden or nearly so: its Kane energy 2|p|²/m is under 0.01 eV. No transition at that point up to 3.0 eV higher has a mean Kane energy of 1 eV.", "Direct absorption that is under 1 per μm, but can still matter in a thick piece, begins at the least direct gap of 3.15 eV.", "The polarisations' onsets lie close together: their spread, from where one reaches 1 per μm to where all do, is 0.05 eV.", "Up to 10 eV, the mean ε₂, smoothed by 0.1 eV, has peaks of 1.3 at 4.4 eV and 3.1 at 5.2 eV.", "Sunlight (AM1.5G) offers 1.2 mA/cm² above the band gap of 3.15 eV, of which a film 500 nm thick on a mirror, with no reflection at its front, absorbs 0.4. With only the radiative loss of a perfect absorber with that gap, a film's efficiency would be 1.0%. That is as uncertain as the absorption near the edge.", "The shift exceeds the gap that it corrects, so the strength of the absorption near the edge is uncertain. Where that absorption is strong, the index is uncertain too, even at long wavelengths. In a magnet one shift for all transitions is crude, and those within an ion's own shell, which colour many such crystals, are missing."]}, "run_times": {"this_property": ["HSE06 single point with band energies (19 atoms, 54 k-points, bands at 2 k-points, spin-polarised): 48 s on 16 vCPUs (AMD EPYC).", "r²SCAN single point with independent-particle optics (19 atoms, 160 k-points, 132 bands, k·p interpolation between the k-points, spin-polarised): 26 s on 16 vCPUs (AMD EPYC).", "r²SCAN single point with independent-particle optics (19 atoms, 160 k-points, 1 k-point for the optics, 25 empty bands, spin-polarised): 41 s on 16 vCPUs (Intel Xeon).", "Together these used 31 vCPU-minutes."]}}